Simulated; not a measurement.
{"material": "amorphous Zr₃₆Cu₂₉Y₂₄B₁₁", "family": "amorphous metals", "design": {"base": "Zr", "second": "Y", "second_percent": 24, "third": "Cu", "third_percent": 29, "fourth": "B", "fourth_percent": 11}, "nominal_atomic_percent": {"B": 11.0, "Cu": 29.0, "Y": 24.0, "Zr": 36.0}, "method": "The learned potential PET-MAD-S 1.6 cooled 6 melts of about 100 atoms (starting temperature 3800 to 4300 K) at 100 to 120 K/ps, with its pressure corrected to DFT's, to 45% of their starting temperature, and then to 300 K in a few ps. r²SCAN then relaxed each glass's atoms and volume at 0 K. So fast a quench leaves more disorder than a real glass has, and the composition may really crystallise or unmix. VASP then calculated the cells in r²SCAN at one k-point, without spin. A cell counts as relaxed if no force is over 0.15 eV/Å. For the moduli, our DFT code relaxed the atoms of each cell further, to a tolerance of 0.01 eV/Å, in r²SCAN at one k-point, at VASP's volume and with spin treated as in VASP. In the cells that gave moduli, atoms moved by up to 1.22 Å, so some of the moduli are of a slightly different structure from the other values'. Our DFT code then relaxed the atoms again under each of six strains, at ±1%. A cell gives no moduli if an atom then moves by over 0.15 Å. The cells that stay elastic may be stiffer than the others. A standard error from two or three cells can be far too small. One k-point is coarse for a metal, so a finer mesh could move the moduli either way. The moduli are Voigt's averages, an upper bound. Neighbours are counted within the mean of their solid-angle shells (but within 0.4 Å of the sum of their covalent radii for a pair of B or P with B, Si, P or Ge), and their means are over the atoms. The mean bond length averages each kind of bond's median. In the list of neighbours alone, the pairs of Y and Zr with any metal are instead counted up to the first minimum in each pair's radial distribution function, pooled over our metallic glasses: 3.88 Å for Cu–Y, 3.82 Å for Cu–Zr, 4.48 Å for Y–Y, 4.28 Å for Y–Zr and 4.18 Å for Zr–Zr. Those minima are broad, and cutoffs that were 0.1 Å shorter would lower the count around Y by 3% and Zr by 2%. The longest of those pairs needn't touch. The solid-angle shells leave out a large atom's furthest neighbours, so the mean coordination number is under this list's average of 12.9, and the mean bond length is shorter than it would be over this list's pairs. Counts up to those minima weren't in the check against measurements. The formation energy is from the elements' crystals and molecules, whose runs had their own cutoff and k-meshes, with no correction.", "check_against_measurements": {"summary": "Against measurements on amorphous metals, this method's mean error, and its root-mean-square error in a change, were: density 3% high and 9% (31 cases); Young's modulus 9% low and 17% (58 cases, and 2 with no value). Over amorphous materials of all sorts, they were 1% high and 2% for 50 bond lengths, and 1% high and 13% for 53 coordination numbers. No formation energy or thermal conductivity was compared. Magnetisations were compared almost only for alloys rich in Fe, Co and Ni. The spins start parallel, so a dilute alloy can keep a moment here and really be no ferromagnet, as Co₄₅Y₅₅ did, with 0.12 T. Moduli for which DFT relaxed the atoms under strain, as here, weren't compared with measurements. In those that were, a learned potential proposed how the atoms shift, which relaxes them less fully, and so gives stiffer values. So this record's method is probably further below measured moduli, on average, than that comparison shows.", "properties": {"density": {"bar": "missed, with an error in a change of 9%, against a bar of 5.5% and 80% for predicting no change", "least_change_taken_as_resolved": "10%"}, "Young's modulus": {"bar": "unchecked", "least_change_taken_as_resolved": "22%"}}}, "density_g_per_cm3": {"mean": 6.122, "standard_error": 0.01, "cells": 6}, "youngs_modulus_gpa": {"mean": 51.367, "standard_error": 0.999, "cells": 3}, "mean_coordination": {"mean": 11.693, "standard_error": 0.048, "cells": 6}, "mean_bond_length_angstrom": {"mean": 3.022, "standard_error": 0.003, "cells": 6}, "formation_energy_ev_per_atom": {"mean": -0.075, "standard_error": 0.005, "cells": 6}, "reuss_lower_bound_on_youngs_modulus_gpa": 38.288, "neighbours": {"B": {"B": {"number": 0.606, "median_distance_angstrom": 1.716}, "Cu": {"number": 1.167, "median_distance_angstrom": 2.276}, "Y": {"number": 2.0, "median_distance_angstrom": 2.74}, "Zr": {"number": 4.561, "median_distance_angstrom": 2.497}}, "Cu": {"B": {"number": 0.443, "median_distance_angstrom": 2.276}, "Cu": {"number": 2.322, "median_distance_angstrom": 2.643}, "Y": {"number": 3.701, "median_distance_angstrom": 3.008}, "Zr": {"number": 4.069, "median_distance_angstrom": 2.862}}, "Y": {"B": {"number": 0.917, "median_distance_angstrom": 2.74}, "Cu": {"number": 4.472, "median_distance_angstrom": 3.008}, "Y": {"number": 4.806, "median_distance_angstrom": 3.644}, "Zr": {"number": 5.438, "median_distance_angstrom": 3.469}}, "Zr": {"B": {"number": 1.394, "median_distance_angstrom": 2.497}, "Cu": {"number": 3.278, "median_distance_angstrom": 2.862}, "Y": {"number": 3.625, "median_distance_angstrom": 3.469}, "Zr": {"number": 6.056, "median_distance_angstrom": 3.23}}}, "notes_on_the_results": {"remarks": ["Cell 3 gave no elastic constants. An atom moved by over 0.15 Å under a strain of 1%, which doesn't count as elastic.", "Cell 5 gave no elastic constants. An atom moved by over 0.15 Å under a strain of 1%, which doesn't count as elastic.", "Cell 6 gave no elastic constants. An atom moved by over 0.15 Å under a strain of 1%, which doesn't count as elastic."]}, "run_times": ["tight r²SCAN relaxation in our DFT code, 6 runs (100 atoms): 48 to 170 s each on 16 vCPUs (AMD EPYC, Intel Xeon).", "r²SCAN relaxations in our DFT code at a strain of each sign, 21 runs (100 atoms): 81 to 210 s each on 16 vCPUs (AMD EPYC, Intel Xeon)."]}